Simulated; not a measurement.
{"formula": "Au14GaGe", "space_group": "Amm2", "property": "orbital make-up of the electronic states", "method": {"name": "r²SCAN, with Löwdin's projections of the states", "program": "our DFT code", "known_error": "In our tests on 61 crystals, our DFT code and VASP agreed within 0.05 eV on a centre and 1 point on a share nine times in ten, but another choice of orbitals often changes a share by 10 to 60% of itself, and typically moves a centre by 0.1 eV, or by 0.3 for an early metal's d and 0.7 for a metal's p."}, "notes": ["Our DFT code projects the states on free atoms' orbitals, made orthogonal by Löwdin's method, and our own script averages over energy, so counts and shares are approximate.", "A shell's centre is the mean energy of the middle 80% of its filled states, over all its element's atoms, and its marks are the means around their 10% and 90% points. Its count includes its share of the bonds, so a formally empty shell has one too.", "Energies are from the Fermi level, and states are counted down to −12 eV, or −17 for Ga 4s, Ga 4p, Ge 4s and Ge 4p. A shell may have gaps between its marks, so its centre is a mean and needn't be a level. Weight in a distant band can pull a mark far out, and the centre too.", "Densities of states are of both spins, and are converged to about 5%, except beside narrow peaks and in dips. Those at the Fermi level are averaged over about 0.1 eV, so beside a steep edge they take in its tail.", "These states are calculated without spin–orbit coupling, which would split Au 5d."], "caution": "Some of these results are doubtful; see the notes after them.", "structure": {"cell": {"a": 9.463, "b": 5.885, "c": 10.051}, "sites": [["Au", "2a", 0, 0, 0.0007], ["Au", "2a", 0, 0, 0.5], ["Au", "4c", 0.2469, 0, 0.6683], ["Au", "4c", 0.2523, 0, 0.1669], ["Au", "4d", 0, 0.2482, 0.2522], ["Au", "4e", 0.5, 0.2486, 0.7434], ["Au", "8f", 0.2579, 0.2488, 0.9194], ["Ga", "2b", 0.5, 0, 0.9966], ["Ge", "2b", 0.5, 0, 0.4968]], "relaxed_in": "r²SCAN", "starting_structure": "a calculated one from the Alexandria database"}, "values": {"filled_shells": {"Au 5d": {"electrons_per_atom": 9.7, "centre_eV": -4.37, "lower_mark_eV": -6.4, "upper_mark_eV": -2.4}, "Ga 4s": {"electrons_per_atom": 1.4, "centre_eV": -6.26, "lower_mark_eV": -10.0, "upper_mark_eV": -0.9}, "Ga 4p": {"electrons_per_atom": 2.3, "centre_eV": -4.55, "lower_mark_eV": -8.7, "upper_mark_eV": -0.6}, "Ge 4s": {"electrons_per_atom": 1.7, "centre_eV": -8.02, "lower_mark_eV": -10.9, "upper_mark_eV": -1.5}, "Ge 4p": {"electrons_per_atom": 2.8, "centre_eV": -4.32, "lower_mark_eV": -7.9, "upper_mark_eV": -0.6}}, "states_at_the_fermi_level_per_eV_per_atom": 0.25, "mean_states_per_eV_per_atom_in_ranges_from_the_fermi_level": {"−1.5 to 0 eV": 0.32, "−0.3 to 0 eV": 0.27, "0 to 0.3 eV": 0.27, "0 to 1.5 eV": 0.28}, "shares_at_the_fermi_level_percent": {"Au 5d": 27, "Ge 4p": 10, "Ga 4p": 9, "Ga 4s": 3, "Ge 4s": 2, "the rest": 50}, "states_at_the_fermi_level_per_eV_per_atom_of_its_element": {"Au 5d": 0.076, "Ga 4s": 0.11, "Ga 4p": 0.35, "Ge 4s": 0.069, "Ge 4p": 0.41}}, "ground_state": {"method": "r²SCAN", "program": "our DFT code", "energy_above_hull_meV_per_atom": 58, "magnetic_order": "none"}, "notes_on_the_results": {"notes": ["Within 1.5 eV of the Fermi level the density of states, per eV and atom and averaged over about 0.1 eV, is highest (0.40) at the lower end of that range. Within 1.5 eV of the Fermi level it is lowest (0.24) at +0.80 eV.", "The rest of the states lies in shells that aren't named, such as most elements' outer s, or in no orbital, as between the atoms. At the Fermi level it is so large that the named shells are a poor description. Most metals' empty p shells aren't projected on, so their neighbours' counts and shares take in part of that weight."]}, "run_times": {"this_property": ["Our DFT code, r²SCAN single point with density of states (16 atoms, 196 k-points, 1,183-point k-mesh for the density of states): 59 s on 16 vCPUs (AMD EPYC)."]}}